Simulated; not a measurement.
{"formula": "InGa3N4", "space_group": "Cm", "property": "electric field gradients and quadrupole couplings", "method": {"name": "r²SCAN", "program": "dft", "known_error": "In our tests on 74 crystals, 83 quadrupole couplings of various elements lay typically 10% from the measured ones, and within 25% four times in five, though small ones can be far off."}, "notes": ["The gradients are for atoms at rest. Vzz is the tensor's principal value of largest size. A coupling is the size of eQVzz/h, for the isotope's tabulated quadrupole moment Q (Stone, IAEA, INDC(NDS)-0833, 2021). A site's number counts its element's sites in the structure's order.", "Spin–orbit coupling is left out, which can move the gradients at and beside In. In our tests it moved some heavy elements' by next to nothing, and Bi's in Bi₂Se₃ by over half.", "The remaining notes are on the crystal's structure and ground state.", "The gap in r²SCAN is typically 20 to 30% too narrow, by our tests."], "caution": "Some of these results are doubtful; see the notes after them.", "structure": {"cell": {"a": 12.063, "b": 3.266, "c": 5.681, "beta": 117.8}, "sites": [["In", "2a", 0, 0, 0], ["Ga", "2a", 0.2459, 0, 0.5812], ["Ga", "2a", 0.4981, 0, 0.5038], ["Ga", "2a", 0.7542, 0, 0.0913], ["N", "2a", 0.1994, 0, 0.1997], ["N", "2a", 0.4265, 0, 0.7427], ["N", "2a", 0.6864, 0, 0.6925], ["N", "2a", 0.9374, 0, 0.2919]], "relaxed_in": "r²SCAN", "starting_structure": "an ordered model of a disordered alloy, made by putting other elements into a structure from the Materials Project or the Crystallography Open Database and relaxing it with the learned potential PET-OMat"}, "values": {"sites": {"In": {"Vzz_1e21_V_per_m2": -3.52, "asymmetry": 0.75, "isotope": "115In", "quadrupole_coupling_size_MHz": 65.7, "highest_NQR_line_MHz": 10.4}, "Ga1": {"Vzz_1e21_V_per_m2": -1.95, "asymmetry": 0.55, "Vzz_axis": "at 36° to its shortest bond (to N)", "isotope": "69Ga", "quadrupole_coupling_size_MHz": 8.06, "highest_NQR_line_MHz": 4.23}, "Ga2": {"Vzz_1e21_V_per_m2": 2.87, "asymmetry": 0.26, "Vzz_axis": "at 86° to its shortest bond (to N)", "isotope": "69Ga", "quadrupole_coupling_size_MHz": 11.9, "highest_NQR_line_MHz": 5.99}, "Ga3": {"Vzz_1e21_V_per_m2": 2.12, "asymmetry": 0.12, "Vzz_axis": "at 79° to its shortest bond (to N)", "isotope": "69Ga", "quadrupole_coupling_size_MHz": 8.78, "highest_NQR_line_MHz": 4.4}, "N1": {"Vzz_1e21_V_per_m2": -0.99, "asymmetry": 0.05, "isotope": "14N", "quadrupole_coupling_size_MHz": 0.49, "highest_NQR_line_MHz": 0.374}, "N2": {"Vzz_1e21_V_per_m2": -1.37, "asymmetry": 0.82, "isotope": "14N", "quadrupole_coupling_size_MHz": 0.677, "highest_NQR_line_MHz": 0.646}, "N3": {"Vzz_1e21_V_per_m2": 0.49, "asymmetry": 0.45, "isotope": "14N", "quadrupole_coupling_size_MHz": 0.241, "highest_NQR_line_MHz": 0.208}, "N4": {"Vzz_1e21_V_per_m2": -0.91, "asymmetry": 0.19, "isotope": "14N", "quadrupole_coupling_size_MHz": 0.45, "highest_NQR_line_MHz": 0.358}}}, "ground_state": {"method": "r²SCAN", "program": "dft", "energy_above_hull_meV_per_atom": 55, "magnetic_order": "none"}, "notes_on_the_results": {"notes": ["By Löwdin's projections, Ga1's p orbital along the axis of Vzz holds 0.48 electrons, and the two across it 0.47 each on average; Ga2's p orbital along the axis of Vzz holds 0.46 electrons, and the two across it 0.48 each on average; Ga3's p orbital along the axis of Vzz holds 0.47 electrons, and the two across it 0.47 each on average. These counts move charge from anions to cations, so they compare only between sites with like neighbours, and to about 0.03 electron. In our tests an imbalance of under 0.2 electron followed the gradient poorly.", "Where the asymmetry is near 1, Vzz's sign and axis say little."]}, "run_times": {"this_property": ["r²SCAN single point with electric field gradients (8 atoms, 384 k-points): 17 s on 4 vCPUs (AMD EPYC).", "r²SCAN single point (8 atoms, 384 k-points): 18 s on 4 vCPUs (AMD EPYC).", "Together these used 2.3 vCPU-minutes."]}}